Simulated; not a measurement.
{"material": "amorphous Hf₀.₉Ca₀.₁O₁.₉ on Si", "family": "amorphous insulators on silicon, germanium and other cubic channels", "design": {"channel": "Si", "host": "Hf", "guest": "Ca", "share": 0.1, "nitrogen": 0}, "what": "one cell of amorphous Hf₀.₉Ca₀.₁O₁.₉", "formula": "Ca3Hf31O65", "method": "Quenched from the melt with the learned potential PET-MAD, which also gave the vibrations, and relaxed with its cell in r²SCAN (our DFT code). The gap with vibrations is from one snapshot, so its difference from the gap at rest is noisy. A gap is at Γ. It passes over one filled level for every 20 anions, and up to as many empty ones that are spread over fewer than ten atoms. The optical permittivity is from r²SCAN in VASP.", "check_against_measurements": {"summary": "This method failed its check, against internal photoemission from one group on 12 channels and photoemission from seven groups on silicon. Between channels, a change in the insulator's conduction edge over the channel's valence edge was 0.68 eV off (root mean square), where 0.5 was allowed and predicting no change gives 0.70. A change of insulator was 0.69 eV off for electrons, against 0.64, and 0.87 for holes, against 0.92. Without silica, both were about twice as far off as predicting no change. Against internal photoemission, the conduction edges of insulators other than silica lay 0.5 eV too low on silicon, on average, and 0.5 eV too high on germanium. Barriers for holes were 0.7 eV too high on average, and Al₂O₃'s and HfO₂'s on silicon 0.9 to 2.3 eV too high. Nine of the alloy channels weren't compared, SiGe among them. The channel's gap, which the barrier for electrons subtracts, is unchecked, as are the density, the permittivity and the bonds.", "properties": {}}, "caveats": ["By our own rule, a cell is partly crystallised if its cations' strongest Bragg peak is over half a perfect crystal's. Glassy ones have 0.15 to 0.4 of it, and some lie between.", "The hybrid's gaps of these glasses can miss those of real films by about 2 eV either way. Silica's is 9.9 eV against a measured 8.9 (Afanas'ev and Stesmans, 2000)."], "quench_ps": 13.8, "partly_crystallised": false, "density_g_cm3": 8.513, "optical_permittivity_zz": 3.909, "gap_ev": {"r2scan": 4.637, "hse06": 5.719, "dielectric_dependent_pbe0": 6.532, "dielectric_dependent_pbe0_with_vibrations": 6.227}, "cations": {"Ca": {"anions_around": 5.333, "median_bond_angstrom": 2.435}, "Hf": {"anions_around": 6.484, "median_bond_angstrom": 2.119}}, "largest_force_left_ev_angstrom": 0.048, "structure_from_learned_potential": {"lattice_angstrom": [[10.911, 0.0, 0.0], [0.0, 10.911, 0.0], [0.0, 0.0, 10.911]], "sites_fractional": [["O", 0.2358, 0.5756, 0.8624], ["Hf", 0.2257, 0.3156, 0.3347], ["Hf", 0.7586, 0.0565, 0.2276], ["Hf", 0.8726, 0.5695, 0.0725], ["O", 0.2553, 0.3976, 0.6555], ["O", 0.5832, 0.9189, 0.623], ["O", 0.8953, 0.108, 0.7544], ["Hf", 0.9158, 0.8096, 0.3354], ["Hf", 0.6101, 0.5842, 0.9257], ["Hf", 0.1597, 0.4823, 0.0084], ["O", 0.4335, 0.7181, 0.5383], ["O", 0.4382, 0.9663, 0.4263], ["Hf", 0.6505, 0.8455, 0.9417], ["Hf", 0.0896, 0.9658, 0.0868], ["O", 0.8712, 0.4252, 0.1916], ["O", 0.4569, 0.2148, 0.0201], ["O", 0.057, 0.3285, 0.2758], ["O", 0.7492, 0.6973, 0.0185], ["Hf", 0.6157, 0.3167, 0.0148], ["O", 0.6684, 0.7083, 0.792], ["Hf", 0.4313, 0.517, 0.1948], ["Ca", 0.8759, 0.2409, 0.5251], ["O", 0.9142, 0.8016, 0.5312], ["O", 0.621, 0.1132, 0.3408], ["O", 0.1615, 0.1074, 0.1818], ["O", 0.7321, 0.4647, 0.0025], ["O", 0.5079, 0.7295, 0.0054], ["O", 0.6881, 0.2031, 0.6248], ["O", 0.2406, 0.9304, 0.5249], ["Hf", 0.02, 0.23, 0.8278], ["O", 0.4577, 0.4952, 0.6058], ["O", 0.2567, 0.8865, 0.2186], ["Hf", 0.1013, 0.8117, 0.5352], ["O", 0.5787, 0.5887, 0.2808], ["O", 0.3561, 0.1806, 0.2682], ["O", 0.7322, 0.2099, 0.1129], ["O", 0.1887, 0.6577, 0.5866], ["Hf", 0.2967, 0.2158, 0.6268], ["O", 0.1965, 0.8521, 0.9696], ["O", 0.784, 0.9226, 0.8339], ["O", 0.696, 0.9764, 0.059], ["O", 0.9781, 0.332, 0.6915], ["Hf", 0.465, 0.1094, 0.8638], ["O", 0.505, 0.9357, 0.8793], ["O", 0.583, 0.426, 0.8136], ["O", 0.9912, 0.5229, 0.943], ["Hf", 0.4019, 0.8885, 0.6072], ["O", 0.4703, 0.2139, 0.5213], ["O", 0.0738, 0.6842, 0.3728], ["Ca", 0.5492, 0.7857, 0.3467], ["O", 0.4766, 0.4818, 0.0112], ["O", 0.2896, 0.0816, 0.9404], ["Hf", 0.721, 0.5375, 0.4089], ["O", 0.2875, 0.6297, 0.0854], ["O", 0.5481, 0.3623, 0.1889], ["O", 0.0679, 0.5708, 0.158], ["O", 0.8523, 0.6347, 0.2882], ["O", 0.1599, 0.4618, 0.4353], ["O", 0.9158, 0.0535, 0.1047], ["Hf", 0.618, 0.0663, 0.5239], ["O", 0.0144, 0.8144, 0.1664], ["O", 0.7552, 0.8866, 0.2993], ["O", 0.7989, 0.0268, 0.5268], ["O", 0.0671, 0.9251, 0.3808], ["O", 0.2724, 0.3512, 0.9182], ["Hf", 0.516, 0.2668, 0.3379], ["Hf", 0.3363, 0.7276, 0.9166], ["Hf", 0.5887, 0.3516, 0.6306], ["Hf", 0.1929, 0.9759, 0.8112], ["O", 0.3009, 0.8274, 0.7574], ["Hf", 0.3765, 0.4496, 0.7995], ["Hf", 0.2604, 0.0148, 0.353], ["O", 0.052, 0.9036, 0.6955], ["Hf", 0.3181, 0.5617, 0.4949], ["O", 0.2734, 0.3922, 0.1604], ["Hf", 0.5849, 0.6474, 0.6407], ["O", 0.3872, 0.4148, 0.3696], ["Hf", 0.0, 0.5028, 0.3271], ["O", 0.8844, 0.2518, 0.9523], ["O", 0.2126, 0.1786, 0.4609], ["Hf", 0.804, 0.0873, 0.9374], ["O", 0.3264, 0.642, 0.3214], ["O", 0.1589, 0.1485, 0.7293], ["O", 0.6444, 0.1696, 0.8869], ["O", 0.876, 0.1703, 0.3077], ["O", 0.6963, 0.5047, 0.6079], ["O", 0.3651, 0.0514, 0.7054], ["Hf", 0.8699, 0.9423, 0.671], ["O", 0.4526, 0.627, 0.799], ["O", 0.4385, 0.2693, 0.7469], ["O", 0.0492, 0.0376, 0.9198], ["Hf", 0.2745, 0.2207, 0.0661], ["Hf", 0.935, 0.2548, 0.1477], ["Ca", 0.0607, 0.5001, 0.6421], ["O", 0.8901, 0.4602, 0.4636], ["O", 0.0923, 0.2914, 0.0268], ["O", 0.6388, 0.3693, 0.4341], ["O", 0.6725, 0.6967, 0.4842], ["Hf", 0.1841, 0.7171, 0.2184]]}, "structure_after_r2scan": {"lattice_angstrom": [[11.086, 0.08, -0.012], [0.08, 11.048, -0.048], [-0.012, -0.048, 10.659]], "sites_fractional": [["O", 0.2351, 0.5715, 0.8598], ["Hf", 0.2238, 0.3169, 0.3335], ["Hf", 0.7612, 0.057, 0.2265], ["Hf", 0.8715, 0.5671, 0.0707], ["O", 0.2618, 0.401, 0.6526], ["O", 0.579, 0.928, 0.5927], ["O", 0.9036, 0.1083, 0.759], ["Hf", 0.9114, 0.8029, 0.3328], ["Hf", 0.6058, 0.5895, 0.9324], ["Hf", 0.1612, 0.4795, 0.0114], ["O", 0.4297, 0.7179, 0.5405], ["O", 0.4075, 0.9476, 0.4009], ["Hf", 0.6536, 0.8473, 0.9396], ["Hf", 0.088, 0.9591, 0.0876], ["O", 0.877, 0.4226, 0.1858], ["O", 0.4571, 0.224, 0.0141], ["O", 0.0535, 0.3234, 0.2847], ["O", 0.7471, 0.6965, 0.0205], ["Hf", 0.6151, 0.3203, 0.0141], ["O", 0.6621, 0.7081, 0.7921], ["Hf", 0.4245, 0.5162, 0.2002], ["Ca", 0.8919, 0.2489, 0.5333], ["O", 0.915, 0.8043, 0.5343], ["O", 0.6185, 0.1096, 0.3388], ["O", 0.1586, 0.1027, 0.1827], ["O", 0.7277, 0.4683, 0.0071], ["O", 0.5043, 0.7404, 0.0047], ["O", 0.7034, 0.2171, 0.6251], ["O", 0.2283, 0.9317, 0.5359], ["Hf", 0.0281, 0.2269, 0.8368], ["O", 0.4582, 0.495, 0.6087], ["O", 0.2367, 0.8803, 0.2091], ["Hf", 0.0988, 0.8063, 0.5389], ["O", 0.5707, 0.5913, 0.2758], ["O", 0.3547, 0.1898, 0.2532], ["O", 0.7318, 0.2097, 0.1114], ["O", 0.1842, 0.6547, 0.596], ["Hf", 0.2988, 0.2184, 0.6271], ["O", 0.1941, 0.8499, 0.9619], ["O", 0.7862, 0.9243, 0.8321], ["O", 0.6964, 0.9797, 0.0584], ["O", 0.9971, 0.3376, 0.7012], ["Hf", 0.4696, 0.1114, 0.8596], ["O", 0.5233, 0.944, 0.8647], ["O", 0.5833, 0.4258, 0.8191], ["O", 0.9953, 0.5243, 0.9354], ["Hf", 0.4009, 0.8938, 0.5915], ["O", 0.4793, 0.2101, 0.5224], ["O", 0.0666, 0.6816, 0.3774], ["Ca", 0.5561, 0.7925, 0.3424], ["O", 0.4699, 0.4875, 0.0106], ["O", 0.3036, 0.0762, 0.9406], ["Hf", 0.7145, 0.5325, 0.4056], ["O", 0.2827, 0.628, 0.0856], ["O", 0.5453, 0.3644, 0.189], ["O", 0.0656, 0.5654, 0.1604], ["O", 0.8493, 0.631, 0.2838], ["O", 0.1597, 0.4633, 0.432], ["O", 0.9153, 0.0514, 0.102], ["Hf", 0.6386, 0.0787, 0.5248], ["O", 0.0065, 0.807, 0.162], ["O", 0.7574, 0.8893, 0.3006], ["O", 0.8116, 0.0321, 0.53], ["O", 0.0643, 0.9194, 0.3796], ["O", 0.2678, 0.3484, 0.9142], ["Hf", 0.5097, 0.262, 0.3344], ["Hf", 0.3343, 0.7261, 0.9149], ["Hf", 0.589, 0.3531, 0.6288], ["Hf", 0.2021, 0.9766, 0.807], ["O", 0.3158, 0.8314, 0.7576], ["Hf", 0.3831, 0.4469, 0.8062], ["Hf", 0.2394, 0.0058, 0.3527], ["O", 0.0555, 0.8973, 0.7049], ["Hf", 0.3116, 0.5558, 0.5039], ["O", 0.2685, 0.3935, 0.159], ["Hf", 0.579, 0.6454, 0.6387], ["O", 0.3843, 0.4105, 0.3738], ["Hf", 0.998, 0.4992, 0.3333], ["O", 0.8862, 0.2506, 0.9546], ["O", 0.221, 0.1775, 0.4581], ["Hf", 0.7993, 0.0932, 0.9351], ["O", 0.3151, 0.6349, 0.3259], ["O", 0.1648, 0.1485, 0.7268], ["O", 0.6452, 0.1756, 0.882], ["O", 0.874, 0.1706, 0.3111], ["O", 0.6914, 0.5044, 0.6065], ["O", 0.3697, 0.054, 0.6993], ["Hf", 0.8803, 0.944, 0.6749], ["O", 0.4517, 0.624, 0.8023], ["O", 0.4415, 0.2711, 0.7464], ["O", 0.0687, 0.0463, 0.9232], ["Hf", 0.2772, 0.216, 0.0648], ["Hf", 0.9367, 0.2517, 0.151], ["Ca", 0.0779, 0.5153, 0.7119], ["O", 0.8769, 0.4515, 0.4551], ["O", 0.0937, 0.2902, 0.0287], ["O", 0.6278, 0.3716, 0.4293], ["O", 0.6691, 0.6932, 0.4811], ["Hf", 0.1767, 0.7107, 0.2206]]}, "run_times": ["r²SCAN and HSE06 on the channel's crystal in our DFT code (8 atoms): 26 s on 16 vCPUs (Intel Xeon).", "melt, quench and vibrations of the glass with PET-MAD, 6 runs (99 atoms): 1,165 to 2,119 s each on 4 vCPUs (AMD EPYC, Intel Xeon).", "r²SCAN relaxation of the glass in our DFT code, 6 runs (99 atoms): 106 to 568 s each on 16 vCPUs (AMD EPYC, Intel Xeon).", "levels of the glass in our DFT code, once with HSE06 and twice with dielectric-dependent PBE0, 6 runs (99 atoms): 459 to 1,024 s each on 16 vCPUs (AMD EPYC, Intel Xeon).", "melt and quench of the insulator on the channel with PET-MAD, 10 runs (217 atoms): 577 to 1,484 s each on 16 vCPUs (AMD EPYC, Intel Xeon).", "r²SCAN relaxation of the stack in our DFT code, 10 runs (217 atoms): 171 to 624 s each on 16 vCPUs (AMD EPYC, Intel Xeon)."]}